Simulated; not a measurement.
{"formula": "Bi2PdO5", "space_group": "Pnma", "property": "spin–orbit splittings at the band edges", "method": {"name": "r²SCAN with spin–orbit coupling", "program": "dft", "known_error": "In our tests on 11 semiconductors with no atom heavier than tellurium, r²SCAN's split-off energies were typically 5% under the measured ones (in Carrier and Wei, arXiv:cond-mat/0403409), while its gaps are usually too narrow, and its spin splittings have had only one test against measurement (Sakano et al., arXiv:1205.3005)."}, "notes": ["The bands, and so the gap, were made self-consistent with spin–orbit coupling, with no atom moved.", "The crystal has an inversion, which with time reversal keeps every level twofold, so no band's spins are split.", "Coordinates of k are in the reciprocal axes of the conventional cell."], "caution": "The crystal's structure or ground state is in some doubt; see the notes after the results.", "values": {"r²SCAN_gap_without_the_coupling_eV": 0.22, "r²SCAN_gap_with_the_coupling_eV": 0.22, "valence_top_at": "near k = (0, 0.44, 0.25)", "conduction_bottom_at": "near k = (0.33, 0, 0)", "valence_spin_splitting_meV": 0, "valence_spin_splitting_coefficient_α_eV_Å": 0, "conduction_spin_splitting_meV": 0, "conduction_spin_splitting_coefficient_α_eV_Å": 0}, "structure": {"cell": {"a": 8.382, "b": 3.838, "c": 14.818}, "sites": [["Bi", "4c", 0.1523, 0.25, 0.0669], ["Bi", "4c", 0.199, 0.25, 0.7543], ["Pd", "4c", 0.0684, 0.25, 0.4278], ["O", "4c", 0.1925, 0.25, 0.3155], ["O", "4c", 0.2669, 0.25, 0.4955], ["O", "4c", 0.3631, 0.25, 0.1476], ["O", "4c", 0.3957, 0.25, 0.6651], ["O", "4c", 0.4275, 0.25, 0.9574]], "relaxed_in": "r²SCAN", "starting_structure": "a calculated one from the Alexandria database"}, "ground_state": {"method": "r²SCAN", "program": "dft", "energy_above_hull_meV_per_atom": 106, "magnetic_order": "none"}, "notes_on_the_results": {"notes": ["Without the coupling, neither edge is a threefold level that lies clear of the other bands, so no split-off energy is given.", "The remaining notes are on the crystal's structure and ground state.", "The crystal's relaxation moved far from the starting structure.", "The ground state's band edges weren't searched for again with spin–orbit coupling, so its gap with that may be too wide.", "In r²SCAN, a gap as narrow as this crystal's is often half the real one, or less."]}, "run_times": {"this_property": ["r²SCAN+SOC single point with band energies (32 atoms, 36 k-points, with a search for the band edges over many further k-points): 29 s on 16 vCPUs (AMD EPYC)."]}}